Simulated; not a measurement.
{"formula": "Cu2CdI2Br2", "space_group": "P2", "property": "relaxed structure and formation energy", "method": {"name": "r²SCAN+rVV10", "program": "dft"}, "notes": ["A learned potential took the relaxation's first steps, and DFT finished it. No distortion of lower symmetry was looked for, except any that an order of spins or orbitals brings, so the crystal may be unstable against one.", "The values with spin–orbit coupling rest on a further run, with no atom moved. All the others leave it out.", "The hull is built from a list of measured and predicted phases of these elements, in the same method. Most of those were relaxed by a learned potential and then loosely by DFT, which in a few left the potential's cell as it was.", "In our tests the cohesive energies of 22 transition metals missed by 0.4 eV per atom on average, and a compound carries its elements' errors in proportion.", "A label such as Cu1 counts that element's sites, in the structure's order.", "Our list of phases has no other structure of this formula, so none was compared.", "r²SCAN binds monovalent Cu in halides too weakly against divalent Cu and the metal, by 0.3 to 0.5 eV for each Cu atom in our tests against measurement. So it makes the real CuCl, CuBr and CuI unstable, and halides with less Cu too stable.", "r²SCAN+rVV10 puts Cu's and Ag's filled d levels too high, so such a compound's gap is typically 1 to 2 eV too narrow, and can close."], "structure": {"cell": {"a": 5.931, "b": 5.744, "c": 6.045, "beta": 91.93}, "sites": [["Cu", "1a", 0, 0, 0], ["Cu", "1c", 0.5, 0.5063, 0], ["Cd", "1b", 0, 0.5134, 0.5], ["I", "2e", 0.2765, 0.232, 0.2501], ["Br", "2e", 0.2552, 0.7669, 0.7726]], "relaxed_in": "r²SCAN+rVV10", "before_relaxation": {"source": "a calculated one from the Open Quantum Materials Database", "space_group": "P2", "cell": {"a": 5.971, "b": 5.885, "c": 6.229, "beta": 92.63}, "sites": [["Cu", "1a", 0, 0, 0], ["Cu", "1c", 0.5, 0.5164, 0], ["Cd", "1b", 0, 0.5118, 0.5], ["I", "2e", 0.2743, 0.2456, 0.2424], ["Br", "2e", 0.2496, 0.7704, 0.7745]]}}, "values": {"formation_energy_eV_per_atom": -0.482, "energy_above_hull_meV_per_atom": 78, "cohesive_energy_eV_per_atom": 2.69, "band_gap_eV": 1.31, "gap_is_direct": true, "least_direct_gap_eV": 1.31, "density_g_per_cm3": 5.27, "volume_Å3_per_atom": 29.4, "magnetic_order": "none", "formation_energy_with_spin_orbit_eV_per_atom": -0.473, "band_gap_with_spin_orbit_eV": 1.24, "least_direct_gap_with_spin_orbit_eV": 1.24, "dimensions_of_bonding": 3, "is_polar": true, "nearest_neighbours_Å": {"Cu–Br": 2.47, "Cu–I": 2.57, "Cd–Br": 2.64}, "neighbours": {"Cu1": "2 Br at 2.47 Å and 2 I at 2.57 Å [CuBr₂I₂ tetrahedron, angles 103 to 117°]", "Cu2": "2 Br at 2.47 Å and 2 I at 2.58 Å [CuBr₂I₂ tetrahedron, angles 105 to 113°]", "Cd": "2 Br at 2.64 Å and 2 I at 2.78 Å [CdBr₂I₂ tetrahedron]", "I": "2 Cu at 2.57 and 2.58 Å and 1 Cd at 2.78 Å", "Br": "2 Cu at 2.47 Å and 1 Cd at 2.64 Å"}, "lowest_mixture_of_other_formulas": [{"formula": "Cu4I5", "space_group": "I-4", "share_of_atoms": 0.514, "formation_energy_eV_per_atom": -0.215, "structure_is_from": "OQMD"}, {"formula": "CdBr2", "space_group": "P6_3mc", "share_of_atoms": 0.429, "formation_energy_eV_per_atom": -1.048, "structure_is_from": "the Materials Project"}, {"formula": "Cu", "share_of_atoms": 0.057}], "energy_above_that_mixture_meV_per_atom": 78}, "notes_on_the_results": {"notes": ["Through its 2 I and 2 Br, each Cu shares corners with 4 Cu (Cu–Br/I–Cu 108 to 112°) and 4 Cd. Through its 2 I and 2 Br, Cd shares corners with 8 Cu.", "The formation energy is relative to fcc Cu, hcp Cd, solid I₂ and solid Br₂.", "No moments survive from a start with parallel spins.", "The band gap is direct, at Γ."], "on_the_method": {"known_error": "On compounds with a large volume per atom in our tests, it missed measured formation enthalpies by 0.06 eV per atom and volumes by 1.7% on average. Its competing phases and elements may have used any of our builds. Put on one zero, their energies agreed within 0.13 meV per atom in nine of ten, but about one magnetic run in fifty ended in another state."}}, "run_times": {"relaxation_and_ground_state": ["The learned potential PET-MAD, first guess at the structure, which DFT may not use (7 atoms): 14 s on 4 vCPUs (AMD EPYC).", "r²SCAN+rVV10 single point, 3 runs (7 atoms): from 12 s (36 k-points) to 36 s (200 k-points) on 4 vCPUs (Intel Xeon), summing to 73 s.", "r²SCAN+rVV10 relaxation (7 atoms, 48 k-points, 5 steps): 28 s on 4 vCPUs (Intel Xeon).", "r²SCAN+rVV10 single point with band energies (7 atoms, 48 k-points, bands at 114 k-points): 10 s on 16 vCPUs (Intel Xeon).", "r²SCAN+rVV10 single point with band energies (7 atoms, 48 k-points, bands at 5 k-points): 17 s on 4 vCPUs (Intel Xeon).", "r²SCAN+rVV10+SOC single point with band energies (7 atoms, 36 k-points, bands at 12 k-points): 8 s on 16 vCPUs (Intel Xeon).", "Together these used 14 vCPU-minutes."]}}